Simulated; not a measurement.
{"property": "core-level binding energies and their shifts (XPS)", "surface": "hydroxylated α-Al₂O₃(0001), with 15.3 bridging OH per nm²", "species": "What this step leaves on the surface.", "step": "Surface group's replacement, on hydroxylated α-Al₂O₃(0001), with 15.3 bridging OH per nm²: aniline replaces a surface OH with NHPh, releasing H₂O", "equation": "OH* + aniline → NHPh* + H₂O", "notation": "A star marks what is bound to the surface.", "molecules": ["aniline", "H₂O, water"], "structure_from": "r²SCAN+rVV10 in our DFT code relaxed it, after a search with a learned potential. In that functional the step's energy is +0.76 eV, where a negative one is downhill. That doesn't show that the step occurs, and the product may have lower forms.", "series": ["Core levels after a step on several surfaces: aniline replaces a surface OH with NHPh, releasing H₂O, changing the surface", "Core levels after a step on hydroxylated α-Al₂O₃(0001), with 15.3 bridging OH per nm²: HY replaces a surface OH with Y, releasing H₂O, changing the molecule HY"], "slab": "The slab was cut from the bulk crystal, with 4 Al–O₃–Al layers, of which the lowest is held. Each outer Al was replaced by three H. Its back is bare and relaxed. Here its cell has 49 Al, 83 O, 26 H, N and 6 C in all, on 1.37 nm², which makes 0.73 of the added species per nm².", "definition": "A binding energy is the energy that takes one electron out of that atom's core shell, with the other electrons relaxed and the nuclei held, as in the main line of an X-ray photoelectron spectrum (XPS). It counts from the clean face's vacuum level, with the substrate's own lines held where they are on the clean face, as spectra are aligned in practice. A measured spectrum counts from the sample's Fermi level, and so lies several eV lower, so it's the distances between the lines here, the substrate's included, that compare with one. A shift is this line less the other, so that a positive one is a higher binding energy. Its initial-state part is the change in the depth of the shell's Kohn–Sham level without a hole, and its final-state part is the rest, which is negative where the hole is better screened. Satellites, multiplets and vibrations are left out.", "method": "Plane-wave PAW DFT in VASP 6.6.1, in r²SCAN, HSE06 and PBEsol, all on that one structure, with a cutoff of 450 eV, real-space projectors, Gaussian smearing of 0.05 eV, the Γ point, and the Coulomb kernel cut off across the vacuum. The PAW files are Al_GW, O, H, N_GW and C. Each energy is the difference of two self-consistent total energies, with and without the hole (ΔSCF). The hole is spherical and has no spin, and the rest of the core is frozen. The runs have no spin. The electron leaves the slab. Our own classical correction turns the thin slab, with a hole in every cell, into a thick solid with one hole. It treats the hole as a charge in a layered dielectric (after Komsa and Pasquarello, Phys. Rev. Lett. 110, 095505, 2013), whose permittivity is the slab's own answer to a field in r²SCAN. With a hole the bands' fillings are held, with few or no empty bands, so VASP's warnings of too few bands and of their order are expected. The energy is minimised until a step gains under 3 meV, or for at most 16 steps (twice, if those still gain over 30), in PBEsol from the ground state's orbitals, and then in each other functional from the last one's. That aims at the state which grows out of the ground state, though where the hole pulls an empty level down, electrons can drift into it. Charges are Bader's, from critic2, and count the hole's own. They're only a rough guide to a shift, since a hole makes its atom's basin swell, and the border between two atoms of one element moves easily. So a species' gain of Bader electrons overstates what the hole draws from the slab, most of all where its atom is bonded to the surface. A bond here is a distance within about 0.4 Å of the sum of two covalent radii.", "scale": "The calculation gives only differences, so each functional is made to match one measured line of each element, which no shift depends on: N 1s at 405.52 eV in NH3 gas (as given by Jana and Herbert, 2023); C 1s at 290.84 eV in CH4 gas (as given by Wang and Chong, 2025); Al 2p3/2 at 72.7 eV from the Fermi level in aluminium (as given by Preobrajenski et al., 2021), with HSE06 made to match r²SCAN on AlCl3 gas instead; O 1s at 539.9 eV in H2O gas (as given by Ozaki et al., 2016). ", "known_errors": "Our lab check was on OH, water and small molecules on oxides, half of them on TiO₂. r²SCAN missed 14 measured shifts between two lines of one element in one sample by 0.30 eV on average, or 11% of their mean size (HSE06 by 0.31 eV and PBEsol by 0.29 eV), and by 1.1 at most, and had the right sign in 14 of the 14 of 0.2 eV or more. It missed 4 distances between lines of unlike elements by 0.34 eV on average, or 0.16% (HSE06 by 0.26 eV and PBEsol by 0.53 eV), and by 0.5 at most. That met our own marks. The scale of Al is set in a metallic crystal, and carries over to other materials less well. On such scales r²SCAN's binding energies of gases were off from measurements by -0.1 to +0.1 eV for Sn, -1.2 to -0.3 eV for Ti, -1.1 to -0.3 eV for Cr, +0.3 to +0.4 eV for Fe and +0.2 to +0.9 eV for Co (at most 0.3%), and no other element was tested. A distance between such a line and another element's has that error too, and shifts between like compounds should be surer. On the molecules by which we chose the PAW files, r²SCAN's shifts differed on average from those of all-electron PySCF, whose whole core relaxes, by 0.04 eV for N (1%; 8 molecules; 0.02 eV in the final-state part alone), 0.05 eV for C (1%; 10 molecules; 0.03 eV in the final-state part alone), 0.15 eV for Al (6%; 6 molecules; 0.09 eV in the final-state part alone) and 0.03 eV for O (2%; 8 molecules; 0.05 eV in the final-state part alone). In tests on a few insulators and semiconductors, a line moved by 0.03 eV on average and 0.16 at most with the holes twice as far apart, at the same coverage (21 holes, in PBEsol); by 0.03 eV on average and 0.10 at most with a thicker slab (9 holes, in PBEsol); by 0.01 eV on average and 0.08 at most with a finer k-mesh (15 holes, in PBEsol); by 0.03 eV on average and 0.13 at most with a cutoff of 600 eV and exact projectors (9 holes, in r²SCAN). Between our thin slabs of one compound, the distance of the substrate's own lines from each other varies by up to about 0.4 eV (0.7 in SrTiO₃). No shift of a surface species from a free molecule was checked against measurements, and such a one also has the error of the face's vacuum level. The lines are for this coverage, and include the field of the species in the other cells. In three PBEsol tests outside metals, a quarter of the coverage moved a line by 0.14 to 0.37 eV, or 14 to 27% of the species' change to the vacuum level. A line also depends on its structure: bonds 0.02 Å shorter moved one molecule's Hf 4f by 0.22 eV.", "substrate": {"about": "Its own lines are of a hole on one atom near the clean slab's middle, which is only 4 Å under its outermost atoms, moved by their initial-state shifts to the mean of that element's atoms there.", "binding_energy_eV": {"Al 2p3/2": {"r²SCAN": 77.52, "HSE06": 77.42, "PBEsol": 77.28}, "O 1s": {"r²SCAN": 534.24, "HSE06": 534.16, "PBEsol": 534.34}}, "standard_deviation_of_those_atoms'_levels_in_r²SCAN_eV": {"Al": 0.13, "O": 0.04}, "electronic_permittivity_in_the_slab's_middle_in_r²SCAN": 3.1, "change_of_the_vacuum_level_from_the_clean_face's_in_r²SCAN_eV": 0.34}, "lines": [{"line": "N 1s", "atom": "N1", "which_is": "N in C6H6N, bonded to H and C, and to 2 Al of the surface", "atoms_like_it_with_itself": 1, "bond_lengths_ang": {"H": [1.02], "C": [1.4], "surface Al": [1.92, 2.1]}, "hydrogen_bonds": ["donated to O, 2.07 Å from the H", "donated to O, 2.09 Å from the H"], "height_over_the_clean_face's_outermost_heavy_atom_ang": 0.2, "binding_energy_eV": {"r²SCAN": 401.53, "HSE06": 401.56, "PBEsol": 401.64}, "shifts": [{"from": "free aniline's N bonded to 2 H and C", "eV": {"r²SCAN": -3.75, "HSE06": -3.72, "PBEsol": -3.67}, "initial-state_part_in_r²SCAN_eV": -2.09, "final-state_part_in_r²SCAN_eV": -1.66}], "in_r²SCAN": {"bader_charge_without_and_with_the_hole_e": [-1.58, -1.4], "species'_gain_of_bader_electrons_with_the_hole": 0.18, "correction_for_the_hole's_images_already_included_eV": 2.37}}, {"line": "C 1s", "atom": "C2", "which_is": "C in C6H6N, bonded to N and 2 C", "atoms_like_it_with_itself": 1, "bond_lengths_ang": {"N": [1.4], "C": [1.41, 1.41]}, "height_over_the_clean_face's_outermost_heavy_atom_ang": 1.6, "binding_energy_eV": {"r²SCAN": 289.61, "HSE06": 289.71, "PBEsol": 289.64}, "shifts": [{"from": "free aniline's C bonded to N and 2 C", "eV": {"r²SCAN": -1.73, "HSE06": -1.69, "PBEsol": -1.76}, "initial-state_part_in_r²SCAN_eV": -0.58, "final-state_part_in_r²SCAN_eV": -1.15}], "in_r²SCAN": {"bader_charge_without_and_with_the_hole_e": [0.44, -0.85], "species'_gain_of_bader_electrons_with_the_hole": 0.15, "correction_for_the_hole's_images_already_included_eV": 2.52}}, {"line": "C 1s", "atom": "C3", "which_is": "C in C6H6N, bonded to H and 2 C", "atoms_like_it_with_itself": 5, "bond_lengths_ang": {"H": [1.08], "C": [1.39, 1.39]}, "height_over_the_clean_face's_outermost_heavy_atom_ang": 4.4, "binding_energy_eV": {"r²SCAN": 288.36, "HSE06": 288.42, "PBEsol": 288.4}, "shifts": [{"from": "free aniline's C bonded to H and 2 C (the one at 289.69 eV in r²SCAN, 1.39 and 1.39 Å from its heavy neighbours)", "eV": {"r²SCAN": -1.34, "HSE06": -1.32, "PBEsol": -1.38}, "initial-state_part_in_r²SCAN_eV": -0.37, "final-state_part_in_r²SCAN_eV": -0.97}], "in_r²SCAN": {"bader_charge_without_and_with_the_hole_e": [-0.02, -1.29], "species'_gain_of_bader_electrons_with_the_hole": 0.12, "range_of_the_like_atoms'_initial-state_shifts_from_this_one_eV": [-0.04, 0.25], "correction_for_the_hole's_images_already_included_eV": 2.65}}, {"line": "Al 2p3/2", "atom": "Al4", "which_is": "surface Al bonded to 5 O, and to N of the species", "atoms_like_it_with_itself": 1, "bond_lengths_ang": {"O": [1.82, 1.83, 1.91, 1.93, 1.94], "species N": [1.92]}, "height_over_the_clean_face's_outermost_heavy_atom_ang": -0.9, "binding_energy_eV": {"r²SCAN": 77.21, "HSE06": 77.09, "PBEsol": 76.99}, "shifts": [{"from": "the substrate's own line", "eV": {"r²SCAN": -0.31, "HSE06": -0.32, "PBEsol": -0.29}, "initial-state_part_in_r²SCAN_eV": -0.3, "final-state_part_in_r²SCAN_eV": -0.01}], "in_r²SCAN": {"bader_charge_without_and_with_the_hole_e": [2.5, 2.96], "correction_for_the_hole's_images_already_included_eV": 2.23}}, {"line": "Al 2p3/2", "atom": "Al5", "which_is": "surface Al bonded to 5 O, and to N of the species", "atoms_like_it_with_itself": 1, "bond_lengths_ang": {"O": [1.89, 1.89, 1.9, 1.91, 1.93], "species N": [2.1]}, "height_over_the_clean_face's_outermost_heavy_atom_ang": -1.2, "binding_energy_eV": {"r²SCAN": 77.71, "HSE06": 77.62, "PBEsol": 77.47}, "shifts": [{"from": "the substrate's own line", "eV": {"r²SCAN": 0.19, "HSE06": 0.2, "PBEsol": 0.19}, "initial-state_part_in_r²SCAN_eV": 0.2, "final-state_part_in_r²SCAN_eV": -0.01}], "in_r²SCAN": {"bader_charge_without_and_with_the_hole_e": [2.51, 2.93], "correction_for_the_hole's_images_already_included_eV": 2.22}}], "agreement_of_the_functionals": {"shifts_whose_sign_they_agree_on": 5, "shifts_whose_sign_they_disagree_on": 0, "their_mean_span": "0.05 eV, or 3% of the shifts' mean size"}, "clean_face's_top_atoms'_binding_energies_in_r²SCAN_eV": ["Al bonded to 6 O, 0.9 Å deep: 77.47", "Al bonded to 6 O, 1.2 Å deep: 77.80"], "structure": {"about": "In Å, with z along the outward normal. The atoms with lines are numbered, and the rest of the species and the slab's nearest atoms follow.", "cell_ang": [[12.576, 0.0, 0.0], [-6.288, 10.891, 0.0], [0.0, 0.0, 23.0]], "atoms": ["N1 0.00 0.00 0.00", "C2 -0.09 -0.05 1.40", "C3 -0.19 -0.05 4.24", "Al4 0.33 -1.55 -1.08", "Al5 -1.48 0.53 -1.39", "C -1.00 -0.86 2.11", "C -1.05 -0.85 3.50", "C 0.73 0.74 3.57", "C 0.78 0.74 2.18", "H 0.76 0.65 -0.20", "H -1.66 -1.52 1.57", "H -1.76 -1.49 4.00", "H -0.24 -0.05 5.33", "H 1.42 1.36 4.12", "H 1.53 1.34 1.67", "O -0.80 -2.69 -0.22", "O 1.89 -2.03 -0.26", "O -3.04 0.98 -2.35", "O -1.05 -1.06 -2.31", "O -0.28 1.68 -2.32", "O -2.67 -0.41 -0.23", "O 1.44 -0.57 -2.32", "O -1.73 2.04 -0.21", "O 0.62 -2.98 -2.36", "H -2.61 -0.06 0.66", "H 1.05 3.06 0.65", "O 2.83 0.45 -0.21", "O 0.96 2.72 -0.24", "H -0.40 -2.99 0.60", "H 3.21 0.15 0.62", "H -2.92 -2.48 -0.18", "H -1.42 1.85 0.68", "H 2.04 -1.79 0.66", "Al 0.34 -1.54 -3.66", "Al -0.55 -4.15 -1.44", "Al -4.20 0.04 -1.11", "Al -0.58 3.15 -1.10", "Al 3.05 -1.03 -1.42", "H 1.57 -4.05 -0.17"]}, "run_times": ["the ground state of a slab in VASP, in PBEsol and then r²SCAN and then HSE06, with its answer to a field (165 atoms): 1,641 s on 16 vCPUs (AMD EPYC).", "a core hole of a slab in VASP, in PBEsol and then r²SCAN and then HSE06, 5 runs (165 atoms): 799 to 1,335 s each on 16 vCPUs (AMD EPYC)."]}